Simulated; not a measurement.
{"formula": "Y3ScPt12", "space_group": "P4/mmm", "property": "relaxed structure and formation energy", "method": {"name": "r²SCAN", "program": "our DFT code", "known_error": "On alloys and other crystals with few anions or none in our tests, it missed measured formation enthalpies by 0.05 eV per atom and volumes by 1.5% on average. Its competing phases and elements may have used any of our builds. Put on one zero, their energies agreed within 0.13 meV per atom in nine of ten, but about one magnetic run in fifty ended in another state."}, "notes": ["A learned potential took the relaxation's first steps, and DFT finished it. No distortion of lower symmetry was looked for, except any that an order of spins or orbitals brings, so the crystal may be unstable against one.", "The values with spin–orbit coupling rest on a further run, with no atom moved. All the others leave it out. In our tests on six compounds, our DFT code and VASP differed by 0.01 eV per atom on average in the coupling's effect on the formation energy.", "The hull is built from a list of measured and predicted phases of these elements, in the same method. Most of those were relaxed by a learned potential and then loosely by DFT, which in a few left the potential's cell as it was.", "In our tests the cohesive energies of 22 transition metals missed by 0.4 eV per atom on average, and a compound carries its elements' errors in proportion.", "The states at the Fermi level are averaged over about 0.1 eV.", "A label such as Y1 counts that element's sites, in the structure's order.", "The formation energy is relative to hcp Y (ferromagnetic in r²SCAN, unlike the real metal; the moments lower that metal by about 40 meV per Y atom), hcp Sc (ferromagnetic in r²SCAN, unlike the real metal; the moments lower that metal by about 40 meV per Sc atom) and fcc Pt.", "Our list of phases has no other structure of this formula, so none was compared."], "values": {"formation_energy_eV_per_atom": -1.068, "energy_above_hull_meV_per_atom": 4, "cohesive_energy_eV_per_atom": 6.35, "band_gap_eV": 0.0, "states_at_fermi_level_per_eV_per_atom": 0.72, "unenhanced_sommerfeld_coefficient_mJ_per_K2_per_mol_of_atoms": 1.7, "density_g_per_cm3": 16.36, "volume_Å3_per_atom": 16.83, "magnetic_order": "none", "formation_energy_with_spin_orbit_eV_per_atom": -1.026, "band_gap_with_spin_orbit_eV": 0.0, "states_at_fermi_level_with_spin_orbit_per_eV_per_atom": 0.74, "dimensions_of_bonding": 3, "is_polar": false, "nearest_neighbours_Å": {"Pt–Pt": 2.8, "Sc–Pt": 2.8, "Y–Pt": 2.88}, "neighbours": {"Y1 and Y2": "12 Pt at 2.88 to 2.91 Å [cuboctahedron]", "Sc": "12 Pt (8 at 2.80 and 4 at 2.88 Å) [cuboctahedron]", "Pt1, Pt3 and Pt4": "4 Y at 2.88 to 2.90 Å and 8 Pt at 2.88 to 2.91 Å [cuboctahedron]", "Pt2": "8 Pt at 2.80 Å and 4 Sc at 2.88 Å [cuboctahedron]", "Pt5": "2 Sc at 2.80 Å, 8 Pt (2 at 2.80, 4 at 2.88 and 2 at 2.91 Å) and 2 Y at 2.91 Å [cuboctahedron]"}, "lowest_mixture_of_other_formulas": [{"formula": "YPt3", "space_group": "Pm-3m", "share_of_atoms": 0.75, "formation_energy_eV_per_atom": -1.057, "structure_is_from": "the Materials Project"}, {"formula": "ScPt3", "space_group": "Pm-3m", "share_of_atoms": 0.25, "formation_energy_eV_per_atom": -1.119, "structure_is_from": "the Materials Project"}], "energy_above_that_mixture_meV_per_atom": 4}, "structure": {"cell": {"a": 4.067, "c": 16.278}, "sites": [["Y", "1a", 0, 0, 0], ["Y", "2g", 0, 0, 0.2534], ["Sc", "1b", 0, 0, 0.5], ["Pt", "1c", 0.5, 0.5, 0], ["Pt", "1d", 0.5, 0.5, 0.5], ["Pt", "2h", 0.5, 0.5, 0.2542], ["Pt", "4i", 0, 0.5, 0.1271], ["Pt", "4i", 0, 0.5, 0.3817]], "relaxed_in": "r²SCAN", "before_relaxation": {"source": "a calculated one from the Alexandria database", "space_group": "P4/mmm", "cell": {"a": 4.105, "c": 16.345}, "sites": [["Y", "1a", 0, 0, 0], ["Y", "2g", 0, 0, 0.2532], ["Sc", "1b", 0, 0, 0.5], ["Pt", "1c", 0.5, 0.5, 0], ["Pt", "1d", 0.5, 0.5, 0.5], ["Pt", "2h", 0.5, 0.5, 0.2541], ["Pt", "4i", 0, 0.5, 0.1269], ["Pt", "4i", 0, 0.5, 0.3816]]}}, "notes_on_the_results": {"notes": ["The relaxed crystal is itself among the listed phases, one from Alexandria.", "No lower state came from starting with parallel or opposed spins."]}, "run_times": {"relaxation_and_ground_state": ["The learned potential PET-MAD, first guess at the structure, which DFT may not use (16 atoms): 14 s on 4 vCPUs (AMD EPYC).", "Our DFT code, r²SCAN single point, 13 runs (16 atoms): from 25 s (32 k-points, spin-polarised) to 73 s (144 k-points, spin-polarised, light settings) on 4 vCPUs (Intel Xeon), summing to 10 min.", "Our DFT code, r²SCAN single point, 2 runs (16 atoms): 20 s (144 k-points, spin-polarised, light settings) and 22 s (768 k-points) on 16 vCPUs (Intel Xeon).", "Our DFT code, r²SCAN relaxation (16 atoms, 243 k-points, 5 steps): 33 s on 16 vCPUs (Intel Xeon).", "Our DFT code, r²SCAN single point with band energies (16 atoms, 196 k-points, bands at 103 k-points): 24 s on 16 vCPUs (Intel Xeon).", "Our DFT code, r²SCAN single point with density of states (16 atoms, 98 k-points, 784-point k-mesh for the density of states): 13 s on 16 vCPUs (Intel Xeon).", "Our DFT code, r²SCAN+SOC single point with density of states (16 atoms, 98 k-points, 784-point k-mesh for the density of states): 68 s on 16 vCPUs (Intel Xeon).", "Together these used 90 vCPU-minutes."]}}